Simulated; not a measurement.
{"formula": "Be2GeSiP4", "space_group": "I-4", "property": "point defect", "of": {"defect": "P vacancy"}, "method": {"name": "DD-RSH-CAM supercell at one k-point, with the atoms held where r²SCAN left them after a search in PBEsol, and corrected for its size", "program": "VASP 6.6.1, with our DFT code for the band gap and the permittivities, and pydefect 0.10.1 for the correction", "known_error": "Seven anion vacancies' levels were 0.2 eV from measured ones on average."}, "notes": ["Charges from +3 to −1 were calculated, in a supercell of 48 atoms whose images lie 9.6 Å apart. There, at one mean-value k-point, away from Γ, VASP relaxed twelve defect structures with PBEsol, and then, with r²SCAN, the best at each charge that the defect held. A relaxation stops, often at its first step in the second functional, once it is predicted to gain under 4 meV more in the first or 8 meV in the second, and that gain is counted. One that runs out of steps may have up to 50 meV left. The size correction (after Kumagai and Oba) uses a static permittivity of 10.2 to 10.6 by axis."], "values": {"host_band_gap_eV": 1.67, "stable_charges": [1, 0, -1], "transition_levels": [{"charges": "+1/0", "above_valence_band_eV": 0.9, "below_conduction_band_eV": 0.77}, {"charges": "0/-1", "above_valence_band_eV": 1.46, "below_conduction_band_eV": 0.21}]}, "structure": {"cell": {"a": 5.152, "c": 10.293}, "sites": [["Be", "2a", 0, 0, 0], ["Be", "2c", 0, 0.5, 0.25], ["Ge", "2b", 0, 0, 0.5], ["Si", "2d", 0, 0.5, 0.75], ["P", "8g", 0.2306, 0.2437, 0.1274]], "relaxed_in": "r²SCAN", "starting_structure": "a calculated one from the Open Quantum Materials Database"}, "ground_state": {"method": "r²SCAN", "program": "our DFT code", "energy_above_hull_meV_per_atom": 0, "magnetic_order": "none"}, "notes_on_the_results": {"notes": ["VASP then ran DD-RSH-CAM on three of the defect's structures and on the perfect cell, with the atoms held. Those are the states that were stable in r²SCAN or might become so, and the hybrid hasn't tested any other charge. The valence-band top is the perfect cell's highest level, moved by r²SCAN's step from its k-point to the true top, and the gap of 1.7 eV is DD-RSH-CAM's by our DFT code. DD-RSH-CAM's share of exact exchange falls from 100% at short range to 11% at long range, which is the inverse of the crystal's electronic permittivity, and is half way between at 0.4 Å.", "As the Fermi level rises through the gap, the defect's charge goes from +1 to 0, then −1. (+1/0) lies 0.90 eV above the valence-band top and 0.77 eV below the conduction-band bottom. (0/−1) lies 1.46 eV above the valence-band top and 0.21 eV below the conduction-band bottom.", "Counting from the valence-band top, the study from r²SCAN's energies, in HSE06's gap of 1.6 eV, has (+1/0) at 0.84 eV; (0/−1) at 1.45 eV. That puts (+1/0) 0.74 eV and (0/−1) 0.13 eV below HSE06's conduction-band bottom.", "At a charge of +1, its 2 nearest Be (at first 2.17 Å away) move about 0.35 Å outwards, its nearest Si (at first 2.26 Å away) moves about 0.05 Å inwards, and its nearest Ge (at first 2.32 Å away) moves about 0.3 Å inwards. At a charge of 0, with one unpaired electron and 53% of the atoms' spin on one Si and one Ge, its 2 nearest Be (at first 2.17 Å away) move about 0.3 Å outwards, its nearest Si (at first 2.26 Å away) moves about 0.1 Å inwards, and its nearest Ge (at first 2.32 Å away) moves about 0.35 Å inwards. At a charge of −1, its 2 nearest Be (at first 2.17 Å away) move about 0.2 Å outwards, its nearest Si (at first 2.26 Å away) moves about 0.2 Å inwards, and its nearest Ge (at first 2.32 Å away) moves about 0.35 Å inwards.", "The remaining notes are on the crystal's structure and ground state.", "At its size, the gap in r²SCAN is typically 20 to 40% too narrow, by our tests, and can be under half the real one."]}, "run_times": {"this_property": ["Our DFT code, r²SCAN DFPT permittivity and Born charges with their ground state (8 atoms, 128 k-points, 432-point k-mesh for the density and further k-points of its own for the field's response): 26 s on 16 vCPUs (AMD EPYC).", "Our DFT code, RPA@r²SCAN dielectric matrix at one q-point with its ground state (8 atoms, 9 k-points, 1,226 empty bands, 150 eV screening cutoff): 25 s on 16 vCPUs (AMD EPYC).", "Our DFT code, DD-RSH-CAM single point (8 atoms, 128 k-points): 47 s on 16 vCPUs (AMD EPYC).", "Our DFT code, DD-RSH-CAM's screened stand-in single point with band energies (8 atoms, 128 k-points, bands at 2 k-points): 51 s on 16 vCPUs (AMD EPYC).", "Our DFT code, r²SCAN single point (8 atoms, 75 k-points): 7 s on 4 vCPUs (AMD EPYC).", "Our DFT code, HSE06 single point with band energies (8 atoms, 128 k-points, bands at 2 k-points): 36 s on 16 vCPUs (AMD EPYC).", "Our DFT code, r²SCAN single point with band energies (8 atoms, 128 k-points, bands at 4 k-points): 7 s on 4 vCPUs (AMD EPYC).", "Our DFT code, r²SCAN DFPT Γ-point phonons, permittivity and Born charges with their ground state (8 atoms, 128 k-points, 432-point k-mesh for the density and further k-points of its own for the field's response): 24 s on 16 vCPUs (AMD EPYC).", "pydefect, finite-size charge corrections, 13 runs: 2 to 4 s each on 4 vCPUs, summing to 33 s.", "Its runs, timed or not, include those on the perfect crystal, and the semilocal search for the defect's structures."]}}